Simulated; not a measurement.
{"formula": "Ba3AsS", "space_group": "P2_1/m", "property": "magnetic ground state among collinear orders", "method": {"name": "r²SCAN+rVV10", "program": "dft", "known_error": "On metals with no moment on V to Ni or in an f shell in our tests, it told rightly whether a magnet has a net moment or is an antiferromagnet in 4 of 7, gave moments to 7 of 18 that have no magnetic order, and made weak magnets' moments several times too large. Its competing phases and elements may have used any of our builds. Put on one zero, their energies agreed within 0.13 meV per atom in nine of ten, but about one magnetic run in fifty ended in another state."}, "notes": ["The moments are spins alone, and a site's is that within a sphere whose radius is about 0.4 of its atom's shortest bond.", "A label such as Ba1 counts that element's sites, in the structure's order.", "The polarisation is averaged over about 0.1 eV."], "caution": "Some of these results are doubtful; see the notes after them.", "values": {"magnetic_order": "ferrimagnetic", "kind_of_order_is_decided_in_this_method": true, "net_moment_μB_per_formula_unit": 0.01, "magnetisation_T": 0.001, "site_moments_μB": {"Ba1": -0.02, "Ba2": 0.01, "Ba3": 0.01}, "spin_polarisation_at_fermi_level_percent": 2, "list_of_orders": [{"order": "the ground state's order (spins opposed in all of the Ba1–Ba2 pairs at 3.87 Å, none of the Ba2–Ba2 pairs at 4.45 Å, none at 5.03 Å, all of the Ba1–Ba2 pairs at 6.30 Å and all of the Ba1–Ba3 pairs at 6.44 Å)", "energy_meV_per_magnetic_atom": -11.3}, {"order": "an opposed order", "energy_meV_per_magnetic_atom": -1.0}, {"order": "parallel spins", "energy_meV_per_magnetic_atom": 0}]}, "structure": {"cell": {"a": 9.475, "b": 4.456, "c": 9.526, "beta": 104.14}, "sites": [["Ba", "2e", 0.0774, 0.25, 0.3322], ["Ba", "2e", 0.2652, 0.25, 0.0146], ["Ba", "2e", 0.5949, 0.25, 0.3557], ["As", "2e", 0.6774, 0.25, 0.7194], ["S", "2e", 0.1676, 0.25, 0.672]], "relaxed_in": "r²SCAN+rVV10", "starting_structure": "a calculated one from the Alexandria database"}, "ground_state": {"method": "r²SCAN+rVV10", "program": "dft", "energy_above_hull_meV_per_atom": 70}, "notes_on_the_results": {"notes": ["By their coarse meshes of k-points, the list's energies can be several meV off.", "Spins are opposed in all of the Ba1–Ba2 pairs at 3.87 Å and in none of the Ba2–Ba3 pairs at 3.92 Å. Each spin is spread over several atoms or lies between them. The spin density's absolute value adds up to 0.72 μB per formula unit, and the moments within atomic spheres, without their signs, to 0.04. The state that counts as parallel spins has a net moment of 0.87 μB per formula unit. DFT often gives a metal weak moments that the real one lacks, so this one's may not be real.", "This is the lowest state found from 23 collinear starts. The list's distances and energies, per Ba, are from rougher runs with fewer k-points, on the structure relaxed from parallel spins. With the two compared states relaxed and with the full k-points, this state lies 12.6 meV per Ba below parallel spins. Most of the moment lies outside the spheres of the atoms that count as magnetic, so these energies aren't couplings between those atoms' spins. The list leaves out the starts that lost their opposed spins, or that were compared only on other k-points, and some higher states.", "Another opposed order of its spins, which wasn't relaxed, may lie as low, and would have somewhat different moments and bands."]}}